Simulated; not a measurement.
{"formula": "K2PtAs2", "space_group": "Cmcm", "property": "Seebeck coefficient against doping and temperature", "of": {"carriers": "holes"}, "method": {"name": "Boltzmann equation at a constant relaxation time, on r²SCAN's bands with spin–orbit coupling and without rVV10", "program": "The DFT code and BoltzTraP2 26.3.1", "known_error": "In our tests on 18 doped crystals with gaps under 1 eV in r²SCAN, it missed 76 measured coefficients by 24 μV/K in the median, and nine in ten by under 100."}, "notes": ["BoltzTraP2 interpolated the bands from 467 k-points that symmetry leaves distinct, and misses further points near the edges by about 1 meV.", "The undoped values hang on the gap, and the coefficient above all on the assumption that electrons and holes have the same relaxation time.", "Each mass is that of one parabolic band with as many holes and the same conductivity or Seebeck coefficient. Those are of the holes alone, and count the undoped crystal's own among them.", "While one sign of carrier conducts, the coefficient depends on how the relaxation time changes with energy, and not on its length. The second set of values has scattering in proportion to the density of states, which in doped crystals missed measurements by more, nearly always falling short, and sometimes had the wrong sign.", "The highest power factor is sought among the dopings of 10¹⁷ to 10²¹ per cm³ that give the coefficient the carriers' own sign, and leave the Fermi level within 0.5 eV of the gap.", "Doping only moves the Fermi level in the static crystal's bands, which is crude at 10²¹ per cm³. Phonon drag and polarons are left out, and whether the crystal can be so doped or so heated isn't calculated."], "caution": "Some of these results are doubtful; see the notes after them.", "structure": {"cell": {"a": 6.339, "b": 14.304, "c": 6.02}, "sites": [["K", "4c", 0, 0.203, 0.25], ["K", "4c", 0, 0.5806, 0.25], ["Pt", "4a", 0, 0, 0], ["As", "8g", 0.1913, 0.888, 0.25]], "relaxed_in": "r²SCAN+rVV10", "starting_structure": "a calculated one from the Materials Project"}, "values": {"net_doping_per_cm3": [1e+18, 1e+19, 1e+20, 1e+21], "seebeck_coefficient_microvolt_per_K": {"300 K": [563, 423, 226, 29], "600 K": [59, 156, 253, 54], "900 K": [26, 43, 156, 71]}, "seebeck_coefficient_with_scattering_by_density_of_states_microvolt_per_K": {"300 K": [577, 423, 235, 49], "600 K": [207, 276, 285, 77], "900 K": [168, 180, 235, 91]}, "seebeck_coefficient_by_axis_microvolt_per_K": {"a": {"300 K": [-682, 311, 198, 20], "600 K": [-488, -509, -421, 45], "900 K": [-386, -392, -437, -70]}, "b": {"300 K": [495, 370, 172, 5], "600 K": [-19, 74, 198, 28], "900 K": [-66, -49, 76, 51]}, "c": {"300 K": [613, 425, 227, 29], "600 K": [385, 380, 265, 55], "900 K": [289, 287, 254, 71]}}, "conductivity_over_relaxation_time_1e18_per_ohm_m_s": {"300 K": [0.061, 0.56, 5.6, 50], "600 K": [1.4, 1.5, 5.5, 48], "900 K": [5.8, 5.9, 7.8, 45]}, "conductivity_over_relaxation_time_by_axis_1e18_per_ohm_m_s": {"a": {"300 K": [0.0069, 0.01, 0.093, 0.5], "600 K": [1.5, 1.1, 0.27, 0.51], "900 K": [6.7, 6.2, 3.3, 0.62]}, "b": {"300 K": [0.0036, 0.032, 0.29, 0.92], "600 K": [0.059, 0.062, 0.2, 0.91], "900 K": [0.21, 0.21, 0.24, 0.88]}, "c": {"300 K": [0.17, 1.6, 16, 150], "600 K": [2.5, 3.3, 16, 140], "900 K": [10, 11, 20, 130]}}, "undoped_seebeck_coefficient_microvolt_per_K": {"300 K": 105, "600 K": 47, "900 K": 24}, "undoped_seebeck_coefficient_with_scattering_by_density_of_states_microvolt_per_K": {"300 K": 233, "600 K": 198, "900 K": 167}, "undoped_seebeck_coefficient_by_axis_microvolt_per_K": {"a": {"300 K": -770, "600 K": -486, "900 K": -386}, "b": {"300 K": -14, "600 K": -30, "900 K": -67}, "c": {"300 K": 644, "600 K": 385, "900 K": 289}}, "undoped_conductivity_over_relaxation_time_1e18_per_ohm_m_s": {"300 K": 0.023, "600 K": 1.4, "900 K": 5.8}, "undoped_conductivity_over_relaxation_time_by_axis_1e18_per_ohm_m_s": {"a": {"300 K": 0.026, "600 K": 1.6, "900 K": 6.7}, "b": {"300 K": 0.0016, "600 K": 0.059, "900 K": 0.21}, "c": {"300 K": 0.042, "600 K": 2.5, "900 K": 10}}, "undoped_carriers_of_each_sign_per_cm3": {"300 K": 2.4e+17, "600 K": 1.5e+19, "900 K": 6.6e+19}, "fermi_level_below_the_valence_band_top_eV": {"300 K": [-0.13, -0.07, 0.0, 0.16], "600 K": [-0.16, -0.14, -0.05, 0.16], "900 K": [-0.15, -0.14, -0.09, 0.17]}, "conductivity_mass_in_electron_masses": {"300 K": [0.5, 0.5, 0.51, 0.56], "600 K": [0.53, 0.53, 0.53, 0.59], "900 K": [0.55, 0.55, 0.56, 0.62]}, "seebeck_mass_in_electron_masses": {"300 K": [2.7, 2.7, 2.6, 0.95], "600 K": [1.9, 1.9, 1.8, 0.92], "900 K": [1.4, 1.4, 1.4, 0.82]}, "highest_power_factor_over_relaxation_time_1e10_W_per_m_K2_s": {"300 K": 31, "600 K": 45, "900 K": 45}, "doping_at_that_power_factor_per_cm3": {"300 K": 2e+20, "600 K": 3e+20, "900 K": 4e+20}, "seebeck_coefficient_at_that_power_factor_microvolt_per_K": {"300 K": 173, "600 K": 180, "900 K": 152}, "gap_of_these_bands_eV": 0.33}, "ground_state": {"method": "r²SCAN+rVV10", "program": "dft", "energy_above_hull_meV_per_atom": 8, "magnetic_order": "none"}, "notes_on_the_results": {"notes": ["The undoped crystal's own electrons and holes change the coefficient by 10 μV/K or more up to 10¹⁸ per cm³ at 300 K, up to 10²⁰ at 600 K and up to 10²⁰ at 900 K, and the second set's often at heavier doping and lower temperature too. Those values hang on the gap, and on giving electrons and holes the same relaxation time. r²SCAN usually makes a gap too narrow. HSE06 gives these bands a gap of 0.86 eV.", "The bands have a gap of 0.33 eV, against a gap of 0.30 eV without spin–orbit coupling.", "Within 0.3 eV of their top, the valence bands have maxima at the zone-boundary point k = (0, 1, 0) (one valley). Here k is in the reciprocal axes of the conventional cell. Valleys with a barrier of under 15 meV between them count as one.", "The values without an axis are for grains of all orientations side by side. It can conduct under 5% as well along a and along b as it does at best, so the coefficient there is of little use, and a few carriers of the other sign can set it.", "The remaining notes are on the crystal's structure and ground state.", "In r²SCAN+rVV10, a gap as narrow as this crystal's is often half the real one, or less."]}, "run_times": {"this_property": ["r²SCAN single point, 2 runs (10 atoms): 13 s (36 k-points) and 30 s (144 k-points) on 4 vCPUs (AMD EPYC).", "r²SCAN single point with band energies (10 atoms, 96 k-points, bands at 98 k-points): 10 s on 16 vCPUs (AMD EPYC).", "r²SCAN single point with band energies, 3 runs (10 atoms, 96 k-points): from 21 s (bands at 10 k-points) to 30 s (bands at 45 k-points) on 4 vCPUs (AMD EPYC), summing to 79 s.", "r²SCAN+SOC single point with band energies, 4 runs (10 atoms, 64 k-points): from 22 s (bands at 82 k-points) to 2.0 min (bands at 257 k-points) on 16 vCPUs, summing to 3.6 min.", "BoltzTraP2, band interpolation and Boltzmann transport (10 atoms, 7 bands, 467 irreducible k-points): 9 s on 4 vCPUs (AMD EPYC).", "BoltzTraP2, band interpolation and search for valleys (10 atoms, 7 bands, 467 irreducible k-points): 7 s on 4 vCPUs (AMD EPYC).", "Together these used 69 vCPU-minutes."]}}